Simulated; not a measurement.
{"formula": "AgAu4Zn2Al", "space_group": "R-3m", "property": "electric field gradients and quadrupole couplings", "method": {"name": "r²SCAN", "program": "dft", "known_error": "In our tests on 74 crystals, 83 quadrupole couplings of various elements lay typically 10% from the measured ones, and within 25% four times in five, though small ones can be far off."}, "notes": ["Spin–orbit coupling is left out, which can move the gradients at and beside Au. In our tests it moved some heavy elements' by next to nothing, and Bi's in Bi₂Se₃ by over half."], "caution": "Some of these results are doubtful; see the notes after them.", "structure": {"cell": {"a": 4.497, "c": 22.266}, "sites": [["Ag", "3a", 0, 0, 0], ["Au", "6c", 0, 0, 0.1322], ["Au", "6c", 0, 0, 0.3839], ["Zn", "6c", 0, 0, 0.2577], ["Al", "3b", 0, 0, 0.5]], "relaxed_in": "r²SCAN", "starting_structure": "a calculated one from the Alexandria database"}, "values": {"sites": null}, "ground_state": {"method": "r²SCAN", "program": "dft", "energy_above_hull_meV_per_atom": 22, "magnetic_order": "none"}, "notes_on_the_results": {"notes": ["The gradients are for atoms at rest. Vzz is the tensor's principal value of largest size, in 10²¹ V/m², and η its asymmetry. C_Q is the size of eQVzz/h, for ¹⁹⁷Au, which has spin 3/2 and Q = +547 mb (Stone, IAEA, INDC(NDS)-0833, 2021). A site's number counts its element's sites in the structure's order. None is given as a value, since a gradient at Au didn't settle.", "The gradient at Au1 didn't settle, since its Vzz of about −0.22 changes by 0.23 on a coarser mesh of k-points.", "At Au2, Vzz = +3.78 along c (along its bonds to Al and Zn) and η = 0, so ¹⁹⁷Au has C_Q = 50.0 MHz and its NQR line at 25.0 MHz. A coarser mesh of k-points changes it by 8%.", "By Löwdin's projections, Au2's d orbitals hold 9.76 electrons, and dxy + dx²−y² − (dxz + dyz)/2 − dz² is +0.03, with z along the axis of Vzz. These counts move charge from anions to cations, so they compare only between sites with like neighbours, and to about 0.03 electron. A positive imbalance makes Vzz more positive, but uneven p orbitals, which aren't counted, often outweigh it.", "Vzz at other sites: Ag +0.17, Zn +1.38, Al −0.79. Vzz at Ag is unsure, since it changes much with the k-points.", "At another element's site that isn't called unsure, a coarser mesh of k-points may change the gradient by up to a quarter, or by 0.04 × 10²¹ V/m² where it is small."]}, "run_times": {"this_property": ["r²SCAN single point with electric field gradients (8 atoms, 2,916 k-points, 800 eV cutoff): 39 s on 16 vCPUs (AMD EPYC).", "r²SCAN single point with electric field gradients (8 atoms, 1,372 k-points, 800 eV cutoff): 52 s on 4 vCPUs (AMD EPYC).", "r²SCAN single point (8 atoms, 864 k-points): 26 s on 4 vCPUs (AMD EPYC).", "Together these used 16 vCPU-minutes."]}}